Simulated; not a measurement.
{"formula": "Mg(OH)2", "space_group": "P-3m1", "property": "relaxed structure and ground state", "method": {"name": "r²SCAN+rVV10", "program": "dft", "in_general": "The crystal is relaxed with density functional theory in a plane-wave PAW code, using r²SCAN+rVV10, with spin. That is r²SCAN, a meta-GGA functional, with the nonlocal rVV10 term for dispersion forces. DFT starts from a learned potential's guess (PET-MAD or PET-OMat) where that lies near the starting structure, and from the starting structure too where the guess goes far. A few collinear magnetic orders are tried wherever a moment survives, and the relaxation keeps the starting symmetry unless such an order lowers it. All this is at 0 K, for perfectly ordered crystals, without zero-point energy, spin–orbit coupling or a Hubbard U."}, "values": {"volume_Å3_per_atom": 7.84, "density_g_per_cm3": 2.47, "formation_energy_eV_per_atom": -1.908, "cohesive_energy_eV_per_atom": 4.35, "band_gap_eV": 5.25, "least_direct_gap_eV": 5.25, "magnetic_order": "none"}, "structure": {"cell": {"a": 3.134, "c": 4.612}, "sites": [["Mg", "1a", 0, 0, 0], ["O", "2d", "1/3", "2/3", 0.2249], ["H", "2d", "1/3", "2/3", 0.4333]], "relaxed_in": "r²SCAN+rVV10", "starting_structure": "a measured one from the Crystallography Open Database", "before_relaxation": {"space_group": "P-3m1", "cell": {"a": 3.142, "c": 4.766}, "sites": [["Mg", "1a", 0, 0, 0], ["O", "2d", "1/3", "2/3", 0.2216], ["H", "2d", "1/3", "2/3", 0.4303]]}}, "measured": ["Measured at an unlisted temperature: a = 3.142 Å and c = 4.766 Å (Neues Jahrbuch für Mineralogie. Monatshefte, page 137, 1967; COD 1000054). The relaxed volume is 3.7% smaller. In the measured cell, the relaxed fractional coordinates put every atom within 0.02 Å of its measured place."], "notes_on_the_results": {"notes": ["Relaxed Mg(OH)₂: space group P-3m1, 5 atoms in the primitive cell, 7.84 Å³ per atom, 2.47 g/cm³", "Neighbours: Mg has 6 O at 2.09 Å [MgO₆ octahedron, angles 83 to 97°]. O has 1 H at 0.96 Å and 3 Mg at 2.09 Å. H has 1 O at 0.96 Å, and faces 3 O at 2.40 Å (O–H···O 131°). The shortest Mg–Mg distance is 3.13 Å.", "The strongest bonds, judged by their lengths, form layers, and the shortest contact between those is H–H at 1.91 Å. Between atoms other than H it is O–O at 3.12 Å.", "Formation energy: −1.908 eV per atom, from hcp Mg (space group P6_3/mmc), O₂ molecules and H₂ molecules.", "Cohesive energy: 4.35 eV per atom, from free atoms. The elements' own are Mg 1.82, O 2.85, H 2.34.", "Magnetism: no moments survive from a start with parallel spins.", "Band gap (r²SCAN+rVV10): 5.25 eV, direct, at Γ."]}, "run_times": {"this_calculation": ["r²SCAN+rVV10 single point (5 atoms, 245 k-points, spin-polarised): 4 s on 4 vCPUs (Intel Xeon).", "r²SCAN+rVV10 relaxation, 2 runs (5 atoms): 6 s (1,176 k-points, 2 steps) and 10 s (245 k-points, 9 steps) on 4 vCPUs (Intel Xeon).", "r²SCAN+rVV10 single point with band energies, 2 runs (5 atoms, 288 k-points): 2 s (bands at 192 k-points) and 2 s (bands at 4 k-points) on 4 vCPUs (Intel Xeon).", "Together these used 96 vCPU-seconds."]}}